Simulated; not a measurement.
{"step": "O–H → H on another O, sought towards the channel's middle, in a cell of charge +1", "site": "one of the stack's own O atoms", "place": "0.1 Å into the amorphous Al₂O₃ from interface 1, bixbyite In₂O₃(001) under amorphous Al₂O₃", "stack": "amorphous Al₂O₃ on bixbyite In₂O₃(001)", "series": ["a proton's hop in amorphous Al₂O₃, towards the channel's middle, in a stack of amorphous Al₂O₃ on bixbyite In₂O₃(001), by its depth at interface 1, bixbyite In₂O₃(001) under amorphous Al₂O₃"], "model": "The clean cell has 230 atoms and is 10.2 × 10.2 Å in the plane. It repeats 15 Å of bixbyite In₂O₃ and 12 Å of amorphous Al₂O₃, with no vacuum. The periodic stack has 15 Å of bixbyite In₂O₃(001), at its own lattice, and 12 Å of amorphous Al₂O₃, with two abrupt interfaces and no hydrogen. The glass was melted and quenched between the crystal's faces, with springs to keep the crystal whole, on the learned potential NEP89, and then annealed on the learned potential PET-MAD, while a restraint kept the layers from polarising along the normal. This one was chosen from 8 that r²SCAN relaxed, by their energies, gaps, built-in fields and odd coordinations. r²SCAN aged it by keeping whichever of 140 local disturbances lowered it, and relaxed its atoms and its period. It is one model of many possible local structures. The disorder of so small a cell leaves a built-in field of about 0.5 V/nm in the film, in HSE06, which shifts its levels with depth.", "method": "Plane-wave PAW DFT in our DFT code, with waves that fade out about a cutoff of 510 eV and end at 561, the one k-point (¼, ¼, ¼) and 0.01 eV of Gaussian smearing. A model of springs sketched routes for this step, with its possible partners and the sides from which they meet. A learned potential followed those, and proposed 2 routes. The meta-GGA r²SCAN took a single point at each one's top, and relaxed the ends of each, with all atoms free in a fixed lattice. It ran a climbing-image nudged elastic band of five inner images on 1 of them. The screened hybrid HSE06 then relaxed that route's ends and band again. The values in the double range-separated hybrid HISS are single points on HSE06's structures. A charge's periodic images are removed by this study's own solution of Komsa and Pasquarello's model for layered dielectrics. A band edge is the bulk's in the same functional, lined up by the potential in its layer. Every functional's start, top and end were solved with a search for lower electronic states. This is one step at one site of one model, and another mechanism can be lower. The energies have no vibrations, tunnelling or temperature.", "known_errors": "Against 10 measured activation energies of H₂'s reaction with dangling bonds and of the H's loss, with zero-point terms, HSE06 was 0.35 eV off on average (16% of their size). That missed our marks, but beat predicting no change between like cases. The others' mean misses were: HISS 0.36 eV (17%), r²SCAN 0.39 eV (18%). At the Si and Ge of a channel, its barriers counted from H₂ in the gas were on average 0.33 eV too low (21%), and its energies to free an H atom 0.48 eV too high (18%). Some of the measured barriers count from H₂ dissolved in the oxide, which could move that first error by 0.1 eV (6%) either way. Those are all in Si, SiGe, SiC or SiO₂, and no other material's, passivant's or step's energy was checked. In 162 cases drawn at random, a wider search from another seed found a top over 0.1 eV lower in r²SCAN for 11, by up to 1.05 eV (65% of its barrier). In 124 cases, VASP's r²SCAN barrier on the same structures differed by 0.01 eV on average (0.9%).", "conventions": "The reaction energy is the end's less the start's. Each is this route's own local minimum, with the reactants or the products side by side, and their lowest form can lie well under it. Atoms keep their numbers in the clean stack, but for added ones and the site's own H, which follow those, and z runs across the layers. Each near atom is given in one periodic image, so a bond may cross the cell's edge. An IAO charge is an atom's charge in our DFT code's intrinsic atomic orbitals. This thin cell's gap is wider than the bulk's, so it can hold a carrier on atoms that it would leave in a thick layer.", "bonds_in_HSE06": {"broken": ["O118–H231"], "formed": ["In45–O118", "O104–H231"]}, "barrier_eV": {"HSE06": 0.02, "HISS": 0.05, "r²SCAN": 0.02}, "reverse_barrier_eV": {"HSE06": 0.69, "HISS": 0.74, "r²SCAN": 0.69}, "reaction_energy_eV": {"HSE06": -0.67, "HISS": -0.68, "r²SCAN": -0.66}, "agreement_of_the_functionals": {"spread_of_the_barrier": "0.03 eV, where HSE06's barrier is 0.02 eV", "all_give_the_reaction_energy_one_sign": true}, "paths": {"HSE06": {"distance_along_it_angstrom": [0.0, 0.4, 0.65, 0.9, 1.15, 1.41, 1.64], "uncorrected_energy_eV": [0.0, 0.03, -0.16, -0.46, -0.58, -0.64, -0.65], "lengths_angstrom": {"In45–O118": [2.73, 2.66, 2.65, 2.63, 2.55, 2.45, 2.42], "O104–H231": [1.89, 1.44, 1.14, 1.0, 0.98, 0.97, 0.97], "O118–H231": [0.98, 1.08, 1.31, 1.56, 1.71, 1.83, 1.87]}}, "r²SCAN": {"distance_along_it_angstrom": [0.0, 0.4, 0.64, 0.9, 1.14, 1.39, 1.64], "uncorrected_energy_eV": [0.0, 0.03, -0.12, -0.44, -0.57, -0.63, -0.65], "lengths_angstrom": {"In45–O118": [2.72, 2.65, 2.64, 2.61, 2.53, 2.44, 2.41], "O104–H231": [1.91, 1.46, 1.17, 1.01, 0.99, 0.98, 0.98], "O118–H231": [0.99, 1.08, 1.29, 1.57, 1.72, 1.84, 1.9]}}}, "hydrogen's_vibrations_in_r²SCAN": {"moving_atoms_with_all_others_held": ["H231"], "harmonic_modes_per_cm": {"start": [905, 1030, 3144], "top": [1030, 1352, 1634], "end": [792, 947, 3418]}, "note": "The top's unstable mode needs atoms that are held here, so it isn't among these, and the top's zero-point term keeps a mode too many.", "zero_point_energy_to_add_eV": {"barrier": {"H": -0.066, "D": -0.047}, "reverse_barrier": {"H": -0.071, "D": -0.05}, "reaction_energy": {"H": 0.005, "D": 0.003}}}, "rates": {"about": "Estimates as (kT/h) exp(−barrier/kT), with any zero-point term above, and with no entropy or tunnelling. They are for atoms that already lie as at that end, so the supply of a reactant isn't in them. A barrier under 0.15 eV has none, nor has a path with no top between its ends, or an end that is held or that lies over a dip. The isotope ratio is from the harmonic partition functions of the modes above. An error of 0.1 eV is a factor of 18 at 125 °C, and of 6 at 400 °C.", "reverse at 125 °C": {"log10_per_second": {"HSE06": 5.1, "HISS": 4.5, "r²SCAN": 5.1}, "spread_in_decades": 0.6, "rate_over_that_with_D_for_every_moving_H": 1.9}, "reverse at 400 °C": {"log10_per_second": {"HSE06": 8.5, "HISS": 8.1, "r²SCAN": 8.5}, "spread_in_decades": 0.4, "rate_over_that_with_D_for_every_moving_H": 1.5}}, "electrons_in_HSE06": {"gap of bixbyite In₂O₃, eV": 2.6, "start": {"iao_charges": {"H231": 0.38, "O104": -0.83, "O118": -0.76}}, "top": {"iao_charges": {"H231": 0.36, "O104": -0.83, "O118": -0.8}}, "end": {"iao_charges": {"H231": 0.37, "O104": -0.74, "O118": -0.89}}}, "ends_in_HSE06": {"start": [{"atom": "H231", "bonds_angstrom": {"O118": 0.985}}, {"atom": "O104", "bonds_angstrom": {"In45": 2.141, "In33": 2.147, "In41": 2.322, "In34": 2.427}, "bond_angles_degrees": [88.7, 92.9, 95.8, 98.1, 123.3, 137.9]}, {"atom": "O118", "bonds_angstrom": {"H231": 0.985, "Al130": 1.853, "Al127": 1.878}, "bond_angles_degrees": [99.1, 116.3, 136.0]}], "end": [{"atom": "H231", "bonds_angstrom": {"O104": 0.972}}, {"atom": "O104", "bonds_angstrom": {"H231": 0.972, "In33": 2.172, "In45": 2.238, "In41": 2.449}, "bond_angles_degrees": [83.2, 92.6, 96.7, 98.4, 118.6, 143.1]}, {"atom": "O118", "bonds_angstrom": {"Al127": 1.801, "Al130": 1.807, "In47": 2.348, "In45": 2.42}, "bond_angles_degrees": [86.8, 96.6, 103.4, 114.6, 118.7, 133.7]}]}, "near_atoms_in_HSE06_angstrom": {"start": {"H231": [0.02, 0.15, 0.11], "O118": [0.07, 0.42, 1.05], "O104": [-0.43, -1.02, -1.3], "Al130": [0.38, -1.25, 1.81], "In45": [-2.18, -0.39, -0.25], "O190": [-1.14, -1.75, 1.15], "In47": [1.13, 2.47, -0.01], "O98": [1.87, 1.16, -1.46], "Al127": [-0.78, 1.68, 2.15], "O113": [1.81, -1.99, 1.15], "In33": [0.89, -0.25, -2.81], "In41": [0.83, -2.87, -0.68], "O219": [2.56, 1.27, 1.16], "O216": [-0.69, 3.01, 1.05], "O85": [2.29, -1.6, -1.7], "O176": [0.45, -1.0, 3.52], "O116": [0.63, 1.82, 3.28], "O188": [-2.17, 1.03, 3.0], "O97": [-3.3, -1.77, -1.31], "In34": [-1.69, -2.45, -2.8], "O88": [-0.58, -3.94, -1.86], "O71": [-0.1, -1.69, -4.1]}, "top, those over 0.1 Å from the start": {"H231": [0.0, 0.0, 0.0], "O104": [-0.29, -0.84, -1.13]}, "end, those over 0.1 Å from the start": {"H231": [0.16, -0.3, -0.65], "O118": [-0.14, 0.53, 1.0], "O104": [-0.28, -0.9, -1.28], "Al130": [0.38, -1.04, 1.72], "In45": [-2.11, -0.31, -0.12], "O190": [-1.06, -1.79, 1.09], "In47": [1.02, 2.33, 0.04], "O113": [1.81, -1.89, 1.11], "In33": [1.0, -0.29, -2.92], "In41": [0.91, -2.94, -0.63], "O219": [2.48, 1.17, 1.2], "O216": [-0.74, 3.1, 1.14], "O97": [-3.17, -1.74, -1.29]}}, "run_times": ["r²SCAN relaxation in our DFT code (230 atoms): 73 s on 16 vCPUs (AMD EPYC).", "r²SCAN single point with a search for lower states in our DFT code, 4 runs (230 to 231 atoms): 100 to 139 s each on 16 vCPUs (AMD EPYC).", "sketches of the reaction's routes from a model of springs: 6 s on 2 vCPUs (AMD EPYC).", "searches for saddles and their ends with a learned potential, and not DFT (231 atoms): 17 s on one shared H100.", "r²SCAN single point in our DFT code, 2 runs (231 atoms): 45 to 50 s each on 16 vCPUs (AMD EPYC).", "r²SCAN relaxation of a reaction's end in our DFT code, 4 runs (231 atoms): 67 to 85 s each on 16 vCPUs (AMD EPYC, Intel Xeon).", "r²SCAN elastic band in our DFT code (231 atoms): 452 s on 16 vCPUs (AMD EPYC).", "HSE06 relaxation in our DFT code (230 atoms): 186 s on 16 vCPUs (AMD EPYC).", "HSE06 single point with a search for lower states in our DFT code (230 atoms): 371 s on 32 vCPUs (AMD EPYC).", "HSE06 relaxation of a reaction's end in our DFT code, 2 runs (231 atoms): 12 to 15 s each on one H100.", "HSE06 elastic band in our DFT code (231 atoms): 69 s on one H200.", "HSE06 single point with a search for lower states in our DFT code, 2 runs (231 atoms): 31 to 35 s each on one H200.", "HSE06 single point with a search for lower states in our DFT code (231 atoms): 31 s on one H100.", "HISS single point with a search for lower states in our DFT code, 3 runs (231 atoms): 49 to 51 s each on one H200.", "HISS single point with a search for lower states in our DFT code (230 atoms): 462 s on 32 vCPUs (AMD EPYC).", "r²SCAN displacements of hydrogen in our DFT code, 3 runs (231 atoms): 148 to 162 s each on 16 vCPUs (AMD EPYC)."]}